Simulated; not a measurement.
{"formula": "Mg3TaPd12", "space_group": "P4/mmm", "property": "plasma frequency and Fermi velocity", "method": {"name": "r²SCAN", "program": "The DFT code and BoltzTraP2 26.3.1", "known_error": "In our tests on 28 metals, its plasma frequencies missed the measured ones by 13% in the median and were mostly too high, most of all in the magnets Fe and FeSn, at 1.7 and 2.6 times the measured."}, "notes": ["BoltzTraP2 interpolated the bands from 1377 irreducible k-points. The sums over the Fermi surface are at 300 K, without spin–orbit coupling. The plasma frequency is Drude's, unscreened. All electrons are taken to have one mean free path λ, which isn't calculated. Correlations that make electrons heavier are left out."], "values": {"plasma_frequency_eV": 3.66, "rms_fermi_velocity_1e5_m_per_s": 3.01, "resistivity_times_mean_free_path_1e-16_ohm_m2": 13.7, "lowest_plasma_frequency_eV": 3.0, "highest_plasma_frequency_eV": 3.95, "resistivity_times_mean_free_path_along_best_axis_1e-16_ohm_m2": 12.2, "resistivity_times_mean_free_path_along_worst_axis_1e-16_ohm_m2": 18.0}, "structure": {"cell": {"a": 3.929, "c": 15.761}, "sites": [["Mg", "1a", 0, 0, 0], ["Mg", "2g", 0, 0, 0.2484], ["Ta", "1b", 0, 0, 0.5], ["Pd", "1c", 0.5, 0.5, 0], ["Pd", "1d", 0.5, 0.5, 0.5], ["Pd", "2h", 0.5, 0.5, 0.252], ["Pd", "4i", 0, 0.5, 0.125], ["Pd", "4i", 0, 0.5, 0.3792]], "relaxed_in": "r²SCAN", "starting_structure": "a calculated one from the Alexandria database"}, "ground_state": {"method": "r²SCAN", "program": "dft", "energy_above_hull_meV_per_atom": 19, "magnetic_order": "none"}, "notes_on_the_results": {"notes": ["The plasma frequency is 3.95 eV in the ab plane and 3.00 along c, with a root mean square of 3.66. On their own k-mesh, these sums have 0.86 states per eV and atom at the Fermi level.", "The resistivity times λ is 12.2 × 10⁻¹⁶ Ω m² in the ab plane and 18.0 along c, with a harmonic mean of 13.7."]}, "run_times": {"this_property": ["r²SCAN single point with band energies, 11 runs (16 atoms, 196 k-points): from 12 s (bands at 98 k-points) to 67 s (bands at 320 k-points) on 16 vCPUs, summing to 7.0 min.", "BoltzTraP2, band interpolation and Boltzmann transport, 5 runs (16 atoms, 12 bands): from 5 s (44 irreducible k-points) to 21 s (1,377 irreducible k-points) on 4 vCPUs (AMD EPYC), summing to 47 s.", "Together these used 1.9 vCPU-hours."]}}